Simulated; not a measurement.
{"material": "amorphous Si₈₀B₂₀ oxynitride with 29% N", "nominal_atomic_percent": {"B": 7.52, "N": 18.1, "O": 44.3, "Si": 30.08}, "how_its_cells_were_made": "The learned potential PET-MAD-S 1.6 cooled 6 melts of about 102 atoms (starting temperature 4300 to 4500 K) at 120 K/ps, with its pressure corrected to DFT's, to 45% of their starting temperature, and then to 300 K in a few ps. VASP, in r²SCAN+rVV10 without spin, then relaxed each glass's atoms and volume at 0 K. Springs kept the hot anions from pairing. So fast a quench leaves more disorder than a real glass has, and the composition may really crystallise or unmix.", "cell": "Number 1 of 6. One cell's values scatter about the glass's.", "atoms_in_the_cell": {"B": 8, "N": 18, "O": 45, "Si": 30}, "structure": {"method": "A learned potential's quench, last relaxed in r²SCAN+rVV10 by our DFT code.", "cubic_cell_side_angstrom": 10.876, "positions_angstrom": {"B": [[0.74, 9.01, 6.12], [9.33, 10.21, 3.79], [3.51, 5.5, 1.69], [10.64, 10.55, 1.89], [5.51, 0.41, 0.76], [6.32, 2.35, 9.72], [0.15, 1.99, 5.0], [10.81, 6.74, 6.15]], "N": [[2.04, 1.65, 7.86], [7.18, 4.73, 8.17], [1.62, 1.7, 5.37], [6.1, 1.46, 0.02], [2.54, 5.89, 2.71], [7.5, 2.48, 6.35], [4.56, 5.58, 7.92], [4.7, 6.33, 1.91], [8.54, 0.5, 3.6], [10.52, 2.57, 3.85], [5.76, 4.13, 5.84], [3.8, 6.32, 5.18], [10.57, 8.12, 6.56], [9.48, 3.47, 7.99], [3.08, 7.82, 7.57], [6.43, 10.77, 1.86], [7.63, 2.93, 10.04], [9.81, 5.66, 5.92]], "O": [[9.98, 9.76, 8.81], [4.33, 10.61, 0.64], [8.41, 2.36, 1.75], [3.25, 10.45, 6.57], [2.25, 5.7, 9.42], [3.27, 9.94, 9.17], [5.67, 2.54, 8.52], [8.61, 0.92, 8.12], [8.15, 4.15, 4.25], [0.14, 7.42, 10.34], [8.0, 9.2, 7.11], [10.55, 10.02, 3.18], [1.24, 6.32, 5.99], [10.15, 1.62, 6.07], [0.68, 10.29, 6.57], [10.64, 5.3, 3.31], [9.01, 7.43, 8.69], [10.49, 0.98, 1.69], [6.0, 8.2, 5.68], [3.37, 4.64, 0.64], [2.14, 0.78, 10.62], [8.41, 8.6, 1.79], [0.84, 5.08, 0.83], [6.6, 8.34, 3.19], [1.83, 8.6, 5.34], [2.22, 8.97, 0.47], [8.82, 9.07, 4.41], [1.62, 3.24, 9.99], [9.15, 5.27, 10.12], [0.0, 5.73, 8.31], [6.06, 8.32, 0.55], [8.49, 6.52, 3.67], [8.61, 0.41, 10.67], [10.79, 1.3, 9.53], [4.09, 7.3, 10.11], [5.37, 9.62, 7.72], [3.27, 3.81, 6.38], [6.42, 2.16, 3.8], [4.15, 8.41, 3.71], [0.55, 7.45, 1.99], [0.81, 3.88, 6.66], [6.49, 7.38, 8.19], [6.1, 5.88, 10.33], [5.89, 10.52, 4.42], [10.75, 9.72, 0.81]], "Si": [[7.82, 1.74, 0.36], [6.86, 9.15, 1.64], [10.04, 6.48, 9.47], [8.29, 8.02, 3.33], [3.43, 6.6, 8.78], [6.44, 3.42, 7.32], [5.54, 8.96, 4.36], [8.99, 2.08, 7.06], [2.01, 2.87, 6.59], [0.87, 5.87, 2.28], [2.97, 10.28, 10.7], [6.1, 5.9, 8.67], [8.42, 4.13, 9.18], [2.55, 7.28, 6.0], [9.35, 5.26, 4.31], [5.24, 6.92, 0.35], [9.56, 1.77, 2.81], [0.71, 8.36, 0.67], [6.97, 3.25, 4.92], [3.75, 9.45, 7.74], [6.5, 8.62, 7.19], [9.52, 0.34, 9.32], [6.83, 0.62, 3.45], [9.4, 8.67, 7.74], [4.35, 5.01, 6.25], [1.89, 0.49, 6.56], [1.47, 1.72, 9.47], [1.99, 4.64, 10.63], [10.41, 4.63, 7.2], [3.83, 6.78, 3.46]]}}, "density": {"method": "The volume that VASP's r²SCAN+rVV10 gave after the learned potential's quench.", "known_error": "It was 4% from the measured density (root mean square) in 45 oxide glasses and dense films.", "g_per_cm3": 2.45}, "thermal_conductivity": {"method": "Calculated by the harmonic theory of Allen and Feldman, in r²SCAN+rVV10 without spin, by our plane-wave PAW DFT code. That relaxed the cell's atoms again at its volume, to 0.003 eV/Å, and found its force constants by perturbation theory, at 500 eV and Γ. They were interpolated to 4×4×4 wavevectors, with the long-ranged forces of the Born charges. A mode's diffusivity sums its couplings to the others by the heat flux, and we gave that sum's delta function a Gaussian's standard deviation of 1.8 meV, which is four spacings of the lower half of the modes. The modes have Bose–Einstein statistics, and the structure is frozen at every temperature. Anharmonicity, the long free paths of sound waves, any electrons' heat and a film's interfaces are left out.", "known_error": "It usually reads low, and it failed its check on films. For about 55 bulk oxide glasses at room temperature, it gave a median 0.8 of the measured value, and 0.65 to 1.1 for eight in ten. About a quarter of those were measured as diffusivities, which we multiplied by our own heat capacities. For 19 oxide and nitride films the median was 0.8 too, but that range was 0.5 to 1.6, and it predicted the changes between one laboratory's films no better than assuming none. In–Zn and In–Ga–Zn oxides read 0.45 to 0.75, and no oxide of Hf or Zr could be checked. Other temperatures are nearly unchecked, and the cold values can be much lower still, as Si₃N₄'s was at 100 K.", "at_300_k_w_per_m_k": 0.947, "along_x_y_and_z_at_300_k_w_per_m_k": [0.933, 1.06, 0.844], "by_temperature_w_per_m_k": {"100 K": 0.41, "150 K": 0.607, "200 K": 0.753, "250 K": 0.863, "300 K": 0.947, "400 K": 1.06, "500 K": 1.14, "600 K": 1.19}}, "dielectric_response": {"method": "Perturbation theory in r²SCAN+rVV10 by our DFT code, on a shifted 2×2×2 mesh, with the ions' part from the harmonic modes at Γ. One soft mode can dominate that part in a cell.", "known_error": "These weren't themselves checked against measurements. In 356 oxide cells both constants were a median 2% above those of a method in VASP, whose static constant erred by about 25% against measured oxides. That one was 1.6 to 1.8 times too high for five of nine films with much La or Zr, and only 0.4 to 0.6 of the four highest measured constants, those of Nb₂O₅, SrTa₂O₆, LaLuO₃ and a bismuth borate.", "electronic_dielectric_constant": 2.64, "static_dielectric_constant": 4.83, "mean_born_charges_e": {"B": 2.02, "N": -2.02, "O": -1.71, "Si": 3.23}}, "run_times": ["r²SCAN+rVV10 relaxation, perturbation theory with a field and Allen–Feldman sums in our DFT code (101 atoms): 390 s on 16 vCPUs (AMD EPYC)."]}